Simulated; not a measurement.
{"film": "amorphous In–Ga–Zn oxide (In:Ga:Zn = 10:1:1)", "defect": "an oxygen vacancy", "method": "Plane-wave PAW DFT in VASP 6.6.1, with the potentials In_d, Ga_d_GW, Zn, O and H, at 450 eV, in a periodic amorphous cell of about 72 metal atoms, made self-consistent at the one k-point (¼, ¼, ¼). Each run begins with a rough one in PBEsol, which in a charged cell gives a BRMIX warning, as it starts from neutral atoms. Every run is a single point at a structure that r²SCAN relaxed in our DFT code, in a cell that a learned potential had quenched. A defect's structure is a minimum from a search about one site. It needn't be the lowest there, nor its charge the stable one. The cell has one defect for about 100 O, and a uniform background cancels any charge. Its O are matched to the perfect film's by the least movement, which also names any vacant site, and a distance from the defect is from the nearest of that site and its H. r²SCAN and LAK are meta-GGAs, and HSE06 is a screened hybrid. A quadrupole coupling, as NMR sees it, is C_Q = eQV_zz/h, where V_zz is the largest principal value in size of the electric field gradient at the nucleus, with the atoms at rest and no spin. η is that tensor's asymmetry, from 0 to 1, and near 1 the sign of C_Q means little. Q is 2.85783 for ²H, −25.58 for ¹⁷O, 772 for ¹¹⁵In, 107 for ⁷¹Ga and 122 for ⁶⁷Zn, in mb (Pyykkö, Mol. Phys. 116, 1328, 2018), the last good to 8%. The cores are frozen, so their polarisation is left out. The atoms described are any H, any hydroxyl's O, the nearest metal to any H on metal and, where electrons are trapped, the nearby metal or pair of metals whose spheres gain most s electrons in r²SCAN. Beside an H, those must also match the metals that hold the electrons in our DFT code. If that leaves no O or no metal, the most changed one is added, which is that within 4 Å whose 1s level the defect moves most, up or down. In, Ga and Zn count as bonded to O within 2.65, 2.35 and 2.5 Å, and to H within 2.45, 2.2 and 2.25, and H to O within 1.3.", "film's_making": "The film is modelled by 7 cubic, periodic and stoichiometric cells of 177 atoms, with no surface and no hydrogen of their own. A learned potential cooled each from a melt, at 30 K/ps from 1,900 to 700 K, at no pressure. Most compositions were cooled more slowly, but those like this one then tend to crystallise. 1 more of this film's cells was dropped for beginning to crystallise. r²SCAN relaxed the cells to zero pressure, though a cube keeps a shear stress of about 1 GPa, and aged them: it put a vacancy (neutral, and +2) or a proton at each O, or a hydride beside each metal atom, relaxed, undid that and relaxed again, and kept any form that was over 0.04 eV lower with no O–O or metal–metal bond. A wider search can still find lower ones. A sputtered or ALD film isn't made so, and its structure may differ.", "known_errors": "Against PySCF's r²SCAN with all electrons in 11 small molecules, the gradients at In, Ga and Zn were on average 10 to 12% too small with the usual potentials, and 2 to 4% with semicore ones, which free the next s and p shells. With either they were about 4% too small at O, and 3% too large at H. In four cells of amorphous InGaZnO₄, semicore potentials raised In's by 10%, Ga's by 9% and Zn's by 4%. No value here is corrected for that. In five defects' cells with the usual potentials, a cutoff of 600 eV or four k-points moved an element's in r²SCAN by under 1% on average. No larger cell was tried, and no second code has repeated a film.", "lab_check": "Against seven measured couplings of Zn, Ga and O in crystalline oxides and hydroxides, r²SCAN's median miss was 20%, which misses our bar of 15%, LAK's 20% and HSE06's 18%. r²SCAN's were 20 to 26% too small at three Ga, 43% at the one Zn, and up to 17% too large at three O. With semicore potentials, which we tried afterwards, its median miss was 18%. We found none at In or H, or in a film.", "series": "Quadrupole couplings: oxygen vacancies in amorphous In–Ga–Zn oxide (In:Ga:Zn = 10:1:1)", "cell": {"name": "cell 7, site 121", "atoms_with_no_defect": "In60 Ga6 Zn6 O105", "side_Å": 13.43, "film's_density_g/cm³": 6.57}, "charge": "+2", "metals_about_the_vacant_site_in_the_perfect_film": "In4", "atoms_within_4_Å_of_the_defect_or_described_below,_by_their_numbers_in_this_cell,_xyz_in_Å": "the vacant site: 0.00 0.00 0.00; In 49: 2.12 -0.13 -0.29; O 83: 0.94 -0.16 -2.04; In 48: -0.69 -1.45 -1.78; In 41: -0.92 -1.21 1.85; O 124: -0.10 0.63 2.54; In 24: -1.98 1.72 -0.45; O 130: -1.48 -2.29 -0.05; O 82: -2.06 0.17 -1.80; O 102: 0.80 -2.26 1.36; O 113: -0.29 2.44 -1.43; O 84: -2.49 0.14 1.40; O 103: 2.53 -0.22 1.94; O 157: 2.79 1.80 -0.60; In 54: 0.26 1.51 -3.25; O 78: -1.96 2.82 1.31; O 146: 3.21 -1.81 -0.55; O 125: 0.80 -3.28 -1.58; Ga 61: 2.17 -1.96 2.57; In 5: -1.93 1.57 3.02; In 15: 1.52 3.45 -1.17; In 34: 1.62 1.39 3.33", "nuclei": [{"nucleus": "¹⁷O of atom 124", "is": "the most changed O within 4 Å", "neighbours_(and_how_many_O_each_metal_has)": "In at 2.04 Å (5 O), In at 2.11 Å (5 O), In at 2.14 Å (5 O)", "from_the_defect_Å": 2.62, "in_the_perfect_film": "In at 2.02 Å (5 O), In at 2.08 Å (5 O), In at 2.12 Å (6 O)", "moved_from_there_Å": 0.36, "in_the_perfect_film_in_r²SCAN": {"C_Q_MHz": 5.2, "η": 0.64}, "C_Q_MHz": {"r²SCAN": 4.22, "LAK": 3.76, "HSE06": 4.56}, "η": {"r²SCAN": 0.85, "LAK": 0.89, "HSE06": 0.82}}, {"nucleus": "¹¹⁵In of atom 41", "is": "the most changed metal within 4 Å", "neighbours": "O at 2.08, 2.12, 2.14, 2.17 and 2.26 Å; nearest metal Zn at 2.92 Å", "from_the_defect_Å": 2.4, "in_the_perfect_film": "O at 2.08, 2.12, 2.13, 2.18, 2.30 and 2.44 Å; nearest metal Zn at 3.00 Å", "moved_from_there_Å": 0.24, "in_the_perfect_film_in_r²SCAN": {"C_Q_MHz": -235, "η": 0.44}, "C_Q_MHz": {"r²SCAN": -241, "LAK": -239, "HSE06": -256}, "η": {"r²SCAN": 0.28, "LAK": 0.29, "HSE06": 0.28}}], "other_atoms_within_4_Å": {"columns": "the atom (and its neighbours), its distance from the defect in Å, C_Q in MHz in the perfect film in r²SCAN, the same here in r²SCAN, LAK and HSE06, and η here in r²SCAN", "rows": ["In 49 (4 O, was 5 O) 2.14 304 359 353 380 0.64", "O 83 (In3, was In3Zn) 2.25 2.41 5.03 4.71 5.29 0.89", "In 48 (5 O, was 6 O) 2.39 139 -190 -189 -199 0.81", "In 24 (5 O, was 6 O) 2.66 -298 -307 -304 -325 0.63", "O 130 (In4) 2.72 1.41 2.30 2.20 2.38 0.97", "O 82 (In3) 2.74 3.22 4.06 3.68 4.33 0.55", "O 102 (In2Ga) 2.76 5.01 3.08 2.80 3.32 0.83", "O 113 (In3) 2.84 4.41 4.50 3.97 4.86 0.60", "O 84 (In3Zn) 2.86 2.03 2.75 2.66 2.81 0.49", "O 103 (In2GaZn) 3.20 -1.62 -2.06 -2.06 -2.12 0.81", "O 157 (In3) 3.38 5.58 5.70 5.22 6.03 0.56", "In 54 (5 O) 3.59 168 -121 -118 -128 0.97", "O 78 (In4) 3.68 2.20 2.18 2.02 2.29 0.52", "O 146 (In3) 3.73 5.72 5.68 5.16 6.02 0.48", "O 125 (In3Ga) 3.73 3.40 3.85 3.61 4.05 0.29", "Ga 61 (4 O) 3.89 -10.7 -15.6 -15.5 -16.1 0.63", "In 5 (5 O) 3.92 -184 198 196 210 0.99", "In 15 (5 O) 3.95 156 192 189 202 0.72", "In 34 (5 O) 3.95 -224 -227 -224 -240 0.41"]}, "run_times": ["r²SCAN ground state, with core levels and field gradients, in VASP, 2 runs (176 to 177 atoms): 448 to 959 s each on 16 vCPUs (AMD EPYC).", "LAK ground state, with core levels and field gradients, in VASP (176 atoms): 728 s on 16 vCPUs (AMD EPYC).", "HSE06 ground state, with core levels and field gradients, in VASP (176 atoms): 3,580 s on 16 vCPUs (AMD EPYC)."]}